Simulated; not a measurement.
{"reaction": "SbH2Me → SbH2 + Me", "what": "Loss of Me from dihydrido(methyl)antimony as a radical, in the gas", "ligands": {"Me": "methyl"}, "about": "Each species is calculated as one uncharged molecule in vacuum, in its lowest form found, whatever its form in a real solid, liquid or vapour. Molecules are chosen to fill series, and some have never been made.", "series": ["Loss of Me from MH2Me as a radical, in the gas", "Loss of X from SbH2X as a radical, in the gas", "Loss of Me from SbMeZ2 as a radical, in the gas"], "method": {"program": "The DFT code, in Gaussian basis sets, with all electrons and scalar relativity (X2C).", "structures": "Shapes, conformers and spins were searched with the learned potential OrbMol-v2. The lowest few of each spin were then relaxed in PBE0-D3(BJ), which also gave the harmonic vibrations. That used x2c-TZVPPall on C and H, and the energies' basis on other atoms.", "energies": "Single points on those structures, each with a search for lower electronic states, in x2c-TZVPPall (quadruple zeta from K on) with added diffuse functions, and with no counterpoise correction. Open shells are unrestricted, and so is a singlet where that lowers it. Each species has the spin that is lowest in ωB97M-V, which is the main method. ωB97M(2) is a double hybrid.", "CCSD(T)": "On restricted Hartree–Fock orbitals, in x2c-TZVPPall, plus MP2's change on going to x2c-QZVPPall with added diffuse functions. Hf to Hg instead have cc-pwCVTZ-PP and cc-pwCVQZ-PP, with core potentials. The valence is correlated, with any shells just under it, and the rest is frozen. It isn't extrapolated to a complete basis.", "thermal_terms": "An ideal gas at 1 bar, of rigid rotors with PBE0-D3(BJ)'s unscaled harmonic vibrations. The entropy of modes under about 100 cm⁻¹ is damped by Grimme's formula. Only one conformer counts, so entropies and free energies of floppy molecules are rough. All the methods share these terms, and the spin–orbit shift.", "charges_and_bond_orders": "Intrinsic charges and spin populations come from the DFT code's own form of intrinsic atomic orbitals, and bond orders are Wiberg–Mayer indices in similar orbitals.", "spin_orbit_coupling": "Its shift is that of self-consistent two-component PBE0, in a triple-zeta basis with spin–orbit core potentials on heavy atoms. A light degenerate radical has its first-order lowering instead, and a free F, Cl or Br atom has its hydride's shift plus that lowering (an atom's from the DFT code's built-in PBE atom)."}, "check_against_measurements": "On 36 measured main-group bond enthalpies (nearly all to H, halogens or alkyls, and none of them to Ga or In), ωB97M-V is off by a mean of 10 kJ/mol (3.1%), and passes the marks that were set beforehand. Its changes between like molecules are 18% off, and 40 of the 40 clear ones have the right sign. The other methods' mean errors are PBE0-D3(BJ) 4.7% on 39, r²SCAN-D4 5.4% on 39, ωB97M(2) 3.3%, CCSD(T) 3.3% on 38. Cases that the two ωB97M functionals were probably fitted to don't count for those.", "check_of_the_search": "Of 139 random reactions that were searched again, with 2.5 times the effort and other random starts, 0 of 263 species and 2 of 32 saddles came out over 4 kJ/mol lower. The largest fall in a barrier was 41 kJ/mol (13%). The reaction enthalpies moved by a mean of 0.1 kJ/mol (0.04%). That leaves out 1 whose repeat hadn't ended.", "products_less_reactants": {"enthalpy_at_298_K_kJ_per_mol": {"ωB97M-V": 237.4, "PBE0-D3(BJ)": 235.1, "r²SCAN-D4": 217.9, "ωB97M(2)": 243.6, "CCSD(T)": 236.5}, "agreement": "The 5 values agree on its sign. They span 26 kJ/mol, or 11% of ωB97M-V's.", "its_parts_kJ_per_mol": {"ωB97M-V electronic energy": 255.0, "spin–orbit shift": -0.8, "PBE0-D3(BJ) zero-point energy": -23.7, "heating to 298 K": 6.9}, "PBE0-D3(BJ)_entropy_at_298_K_J_per_mol_K": 145, "ωB97M-V_Gibbs_energy_at_1_bar_kJ_per_mol": {"298 K": 194, "500 K": 164, "700 K": 135}, "D3(BJ)_dispersion's_part_of_PBE0's_value_kJ_per_mol": 5.6}, "the_broken_bond_in_PBE0-D3(BJ)": {"ligand": "Me", "distances_Å": {"Sb–C": 2.161}, "bond_order": 0.98, "relaxed_force_constant_N_per_m": 206, "ligand's_intrinsic_charge_e": -0.21, "ligand's_Bader_charge_e": -0.32, "electronic_energy_to_part_the_unrelaxed_fragments_kJ_per_mol": 282, "their_relaxation_afterwards_kJ_per_mol": {"the rest": 0, "the ligand": -29}}, "ceilings_on_the_rate": {"method": "A rough ceiling, as no path was searched: the equilibrium constant, times the rate at which the two products would rejoin if every collision of hard spheres 5 Å across did so, and at most kT/h. A barrier to rejoining, a change of spin or the need to line up makes the real rate lower, perhaps by powers of ten. It's the forward rate alone, in the high-pressure limit, so a small molecule at a reactor's pressure can be far slower, and a surface far faster. The rates aren't checked against measurements, and an error of 10 kJ/mol changes one 8-fold at 300 °C. The methods share their entropies, whose error can be tenfold too, and isn't in the spread.", "200 °C": {"log10_of_the_rate_per_s": {"ωB97M-V": -8.6, "PBE0-D3(BJ)": -8.3, "r²SCAN-D4": -6.4, "ωB97M(2)": -9.3, "CCSD(T)": -8.5}, "spread_across_methods_in_powers_of_ten": 2.8, "in_ωB97M-V": {"set_by": "the products' parting", "ΔH_kJ_per_mol": 238, "log10_of_the_prefactor_of_exp(−ΔH/RT)_per_s": 17.7}}, "300 °C": {"log10_of_the_rate_per_s": {"ωB97M-V": -4.0, "PBE0-D3(BJ)": -3.8, "r²SCAN-D4": -2.2, "ωB97M(2)": -4.6, "CCSD(T)": -3.9}, "spread_across_methods_in_powers_of_ten": 2.3, "in_ωB97M-V": {"set_by": "the products' parting", "ΔH_kJ_per_mol": 238, "log10_of_the_prefactor_of_exp(−ΔH/RT)_per_s": 17.7}}, "400 °C": {"log10_of_the_rate_per_s": {"ωB97M-V": -0.8, "PBE0-D3(BJ)": -0.7, "r²SCAN-D4": 0.7, "ωB97M(2)": -1.3, "CCSD(T)": -0.8}, "spread_across_methods_in_powers_of_ten": 2.0, "in_ωB97M-V": {"set_by": "the products' parting", "ΔH_kJ_per_mol": 237, "log10_of_the_prefactor_of_exp(−ΔH/RT)_per_s": 17.6}}}, "species": [{"species": "SbH2Me", "name": "dihydrido(methyl)antimony", "formula": "CH5Sb", "spin": "singlet", "starts_relaxed": {"by the learned potential": 24, "by DFT, until clearly higher": 3}, "in_PBE0-D3(BJ)": {"bonds_to_the_centre": [{"ligand": "H", "count": 2, "distances_Å": {"Sb–H": 1.712}, "bond_order": 0.97, "relaxed_force_constant_N_per_m": 224, "ligand's_intrinsic_charge_e": -0.1}, {"ligand": "Me", "count": 1, "distances_Å": {"Sb–C": 2.161}, "bond_order": 0.98, "relaxed_force_constant_N_per_m": 206, "ligand's_intrinsic_charge_e": -0.21}], "angles_degrees": {"C–Sb–H": [94], "H–Sb–H": [91]}, "centre's_charge_e": {"intrinsic": 0.42, "Bader": 1.0}, "dipole_moment_D": 0.76, "highest_filled_level_eV": -7.03, "orbital_gap_eV": 6.46, "zero_point_energy_kJ_per_mol": 130.3, "entropy_at_298_K_J_per_mol_K": 284, "strongest_harmonic_infrared_bands_[cm⁻¹,km/mol]": [[515, 26], [833, 73], [856, 17], [1950, 364], [3073, 10]], "atoms_Å": "Sb 0.000 0.000 0.000; H 1.606 0.502 0.316; H 0.297 -0.019 -1.686; C 0.435 -2.100 0.266; H -0.404 -2.681 -0.114; H 1.344 -2.380 -0.260; H 0.549 -2.300 1.330"}}, {"species": "SbH2", "name": "antimony dihydride", "formula": "H2Sb", "spin": "doublet", "⟨S²⟩_in_ωB97M-V": 0.754, "starts_relaxed": {"by the learned potential": 8, "by DFT, until clearly higher": 3}, "in_PBE0-D3(BJ)": {"bonds_to_the_centre": [{"ligand": "H", "count": 2, "distances_Å": {"Sb–H": 1.712}, "bond_order": 0.99, "relaxed_force_constant_N_per_m": 225, "ligand's_intrinsic_charge_e": -0.09}], "angles_degrees": {"H–Sb–H": [90]}, "centre's_charge_e": {"intrinsic": 0.17, "Bader": 0.66}, "centre's_intrinsic_spin_population": 1.05, "dipole_moment_D": 0.24, "highest_filled_level_eV": -6.38, "orbital_gap_eV": 3.27, "zero_point_energy_kJ_per_mol": 28.4, "entropy_at_298_K_J_per_mol_K": 235, "strongest_harmonic_infrared_bands_[cm⁻¹,km/mol]": [[839, 34], [1955, 329]], "atoms_Å": "Sb 0.000 0.000 0.000; H -0.379 -0.362 1.630; H 1.387 -0.999 0.090"}}, {"species": "Me", "name": "methyl radical", "formula": "CH3", "smiles": "[CH3]", "spin": "doublet", "⟨S²⟩_in_ωB97M-V": 0.753}], "run_times": ["search over shapes, conformers and spins, with the learned potential OrbMol-v2, 3 runs (3 to 7 atoms): 14 to 35 s each on 4 vCPUs (AMD EPYC).", "PBE0-D3(BJ) relaxations and vibrations, in the DFT code, 3 runs (3 to 7 atoms): 14 to 141 s each on 4 vCPUs (AMD EPYC, Intel Xeon).", "single points in four functionals, with PBE0's charges and bond orders, in the DFT code, 3 runs (3 to 7 atoms): 15 to 54 s each on 4 vCPUs (AMD EPYC).", "PBE0 single points without and with spin–orbit coupling, in the DFT code, 3 runs (3 to 7 atoms): 3 to 7 s each on 4 vCPUs (AMD EPYC).", "CCSD(T) in a triple-zeta basis, and MP2 in a quadruple-zeta one, in the DFT code (7 atoms): 13 s on 8 vCPUs (AMD EPYC).", "CCSD(T) in a triple-zeta basis, and MP2 in a quadruple-zeta one, in the DFT code, 2 runs (3 to 4 atoms): 4 to 6 s each on 4 vCPUs (AMD EPYC).", "PBE0-D3(BJ) single points of the two unrelaxed fragments, in the DFT code (3 atoms): 8 s on 4 vCPUs (AMD EPYC)."]}